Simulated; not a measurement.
{"formula": "Zr6PTe2", "space_group": "P-62m", "property": "orbital make-up of the electronic states", "method": {"name": "r²SCAN, with Löwdin's projections of the states", "program": "our DFT code", "known_error": "In our tests on 61 crystals, our DFT code and VASP agreed within 0.05 eV on a centre and 1 point on a share nine times in ten, but another choice of orbitals often changes a share by 10 to 60% of itself, and typically moves a centre by 0.1 eV, or by 0.3 for an early metal's d and 0.7 for a metal's p."}, "notes": ["Our DFT code projects the states on free atoms' orbitals, made orthogonal by Löwdin's method, and our own script averages over energy, so counts and shares are approximate.", "A shell's centre is the mean energy of the middle 80% of its filled states, over all its element's atoms, and its marks are the means around their 10% and 90% points. Its count includes its share of the bonds, so a formally empty shell has one too.", "Energies are from the Fermi level, and states are counted down to −17 eV. A shell may have gaps between its marks, so its centre is a mean and needn't be a level. Weight in a distant band can pull a mark far out, and the centre too.", "Densities of states are of both spins, and are converged to about 5%, except beside narrow peaks and in dips. Those at the Fermi level are averaged over about 0.1 eV, so beside a steep edge they take in its tail.", "The rest of the states lies in shells that aren't named, such as most elements' outer s, or in no orbital, as between the atoms. Most metals' empty p shells aren't projected on, so their neighbours' counts and shares take in part of that weight.", "These states are calculated without spin–orbit coupling, which would split Te 5p."], "structure": {"cell": {"a": 7.654, "c": 3.759}, "sites": [["Zr", "3f", 0.3811, 0, 0], ["Zr", "3g", 0.7558, 0, 0.5], ["P", "1a", 0, 0, 0], ["Te", "2d", "1/3", "2/3", 0.5]], "relaxed_in": "r²SCAN", "starting_structure": "a calculated one from the Alexandria database"}, "values": {"filled_shells": {"Zr 4d": {"electrons_per_atom": 3.3, "centre_eV": -2.03, "lower_mark_eV": -6.0, "upper_mark_eV": -0.2}, "P 3p": {"electrons_per_atom": 3.6, "centre_eV": -4.36, "lower_mark_eV": -5.3, "upper_mark_eV": -3.1}, "Te 5s": {"electrons_per_atom": 1.6, "centre_eV": -13.24, "lower_mark_eV": -13.7, "upper_mark_eV": -11.9}, "Te 5p": {"electrons_per_atom": 4.2, "centre_eV": -5.19, "lower_mark_eV": -6.3, "upper_mark_eV": -3.3}}, "states_at_the_fermi_level_per_eV_per_atom": 1.1, "mean_states_per_eV_per_atom_in_ranges_from_the_fermi_level": {"−1.5 to 0 eV": 0.79, "−0.3 to 0 eV": 1.1, "0 to 0.3 eV": 1.07, "0 to 1.5 eV": 0.7}, "shares_at_the_fermi_level_percent": {"Zr 4d": 87, "Te 5p": 3, "P 3p": 1, "the rest": 9}, "states_at_the_fermi_level_per_eV_per_atom_of_its_element": {"Zr 4d": 1.44, "P 3p": 0.13, "Te 5s": 0.018, "Te 5p": 0.13}}, "ground_state": {"method": "r²SCAN", "program": "our DFT code", "energy_above_hull_meV_per_atom": 59, "magnetic_order": "none"}, "notes_on_the_results": {"notes": ["Within 1.5 eV of the Fermi level the density of states, per eV and atom and averaged over about 0.1 eV, is highest (1.58) at −1.40 eV. It stays above half of that from −1.93 to −1.07 eV, which reaches beyond those 1.5 eV. Within 1.5 eV of the Fermi level it is lowest (0.25) at −0.55 eV."]}, "run_times": {"this_property": ["Our DFT code, r²SCAN single point with density of states (9 atoms, 360 k-points, 1,800-point k-mesh for the density of states): 25 s on 16 vCPUs (AMD EPYC)."]}}